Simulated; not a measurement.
{"formula": "MgHf6Rh5", "space_group": "Immm", "property": "plasma frequency and Fermi velocity", "method": {"name": "r²SCAN", "program": "The DFT code and BoltzTraP2 26.3.1", "known_error": "In our tests on 28 metals, its plasma frequencies missed the measured ones by 13% in the median and were mostly too high, most of all in the magnets Fe and FeSn, at 1.7 and 2.6 times the measured."}, "notes": ["BoltzTraP2 interpolated the bands from 3306 irreducible k-points. The sums over the Fermi surface are at 300 K, without spin–orbit coupling. The plasma frequency is Drude's, unscreened. All electrons are taken to have one mean free path λ, which isn't calculated. Correlations that make electrons heavier are left out."], "structure": {"cell": {"a": 4.592, "b": 6.516, "c": 14.245}, "sites": [["Mg", "2a", 0, 0, 0], ["Hf", "4h", 0, 0.2377, 0.5], ["Hf", "8l", 0, 0.2509, 0.1711], ["Rh", "2d", 0.5, 0, 0.5], ["Rh", "4i", 0, 0, 0.33], ["Rh", "4j", 0.5, 0, 0.1431]], "relaxed_in": "r²SCAN", "starting_structure": "a calculated one from the Alexandria database"}, "values": {"plasma_frequency_eV": 3.01, "rms_fermi_velocity_1e5_m_per_s": 3.27, "resistivity_times_mean_free_path_1e-16_ohm_m2": 19.0, "lowest_plasma_frequency_eV": 2.39, "highest_plasma_frequency_eV": 3.34, "resistivity_times_mean_free_path_along_best_axis_1e-16_ohm_m2": 16.1, "resistivity_times_mean_free_path_along_worst_axis_1e-16_ohm_m2": 29.2}, "ground_state": {"method": "r²SCAN", "program": "dft", "energy_above_hull_meV_per_atom": 99, "magnetic_order": "none"}, "notes_on_the_results": {"notes": ["The plasma frequency is 3.34 eV along b, 3.21 along a and 2.39 along c, with a root mean square of 3.01. On their own k-mesh, these sums have 0.57 states per eV and atom at the Fermi level.", "The resistivity times λ is 16.1 × 10⁻¹⁶ Ω m² along a, 16.3 along b and 29.2 along c, with a harmonic mean of 19.0."]}, "run_times": {"this_property": ["r²SCAN single point with band energies, 13 runs (12 atoms, 240 k-points): from 14 s (bands at 66 k-points) to 60 s (bands at 589 k-points) on 16 vCPUs (Intel Xeon), summing to 9.2 min.", "BoltzTraP2, band interpolation and Boltzmann transport, 4 runs (12 atoms, 8 bands): from 3 s (66 irreducible k-points) to 9 s (1,178 irreducible k-points) on 4 vCPUs (AMD EPYC), summing to 20 s.", "BoltzTraP2, band interpolation and Boltzmann transport (12 atoms, 8 bands, 3,306 irreducible k-points): 38 s on 32 vCPUs (AMD EPYC).", "Together these used 2.8 vCPU-hours."]}}